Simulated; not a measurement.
{"formula": "Cd2GeCl6", "space_group": "P-31m", "property": "electric field gradients and quadrupole couplings", "method": {"name": "r²SCAN+rVV10", "program": "dft", "known_error": "In our tests on 74 crystals, 83 quadrupole couplings of various elements lay typically 10% from the measured ones, and within 25% four times in five, though small ones can be far off."}, "notes": ["The gradients are for atoms at rest. Vzz is the tensor's principal value of largest size. A coupling is the size of eQVzz/h, for the isotope's tabulated quadrupole moment Q (Stone, IAEA, INDC(NDS)-0833, 2021).", "The remaining notes are on the crystal's structure and ground state.", "The gap of a halide in r²SCAN+rVV10 is typically 25 to 35% too narrow, by our tests."], "values": {"sites": {"Cd": {"Vzz_1e21_V_per_m2": 1.75, "asymmetry": 0.0}, "Ge": {"Vzz_1e21_V_per_m2": 1.48, "asymmetry": 0.0, "isotope": "73Ge", "quadrupole_coupling_size_MHz": 7.03, "highest_NQR_line_MHz": 1.17}, "Cl": {"Vzz_1e21_V_per_m2": -2.77, "asymmetry": 0.13, "Vzz_axis": "along c", "isotope": "35Cl", "quadrupole_coupling_size_MHz": 5.48, "highest_NQR_line_MHz": 2.75}}}, "structure": {"cell": {"a": 6.668, "c": 5.838}, "sites": [["Cd", "2c", "1/3", "2/3", 0], ["Ge", "1a", 0, 0, 0], ["Cl", "6k", 0.338, 0, 0.248]], "relaxed_in": "r²SCAN+rVV10", "starting_structure": "a calculated one from the Alexandria database"}, "ground_state": {"method": "r²SCAN+rVV10", "program": "dft", "energy_above_hull_meV_per_atom": 36, "magnetic_order": "none"}, "notes_on_the_results": {"notes": ["Among the atoms of Cl, Vzz lies along 3 different directions.", "By Löwdin's projections, Cl's p orbital along the axis of Vzz holds 1.88 electrons, and the two across it 1.83 each on average. These counts move charge from anions to cations, so they compare only between sites with like neighbours, and to about 0.03 electron. In our tests an imbalance of under 0.2 electron followed the gradient poorly."]}, "run_times": {"this_property": ["r²SCAN+rVV10 single point with electric field gradients (9 atoms, 252 k-points): 22 s on 4 vCPUs (Intel Xeon).", "r²SCAN+rVV10 single point (9 atoms, 252 k-points): 33 s on 4 vCPUs (Intel Xeon).", "Together these used 3.7 vCPU-minutes."]}}